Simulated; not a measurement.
{"formula": "Rb2Mn3Br8", "space_group": "R-3m", "property": "effective masses", "method": {"name": "r²SCAN+U+rVV10 without spin–orbit coupling or phonons, as the bare bands' conductivity masses, averaged over each edge's carriers at 300 K", "program": "The DFT code and BoltzTraP2 26.3.1", "known_error": "We have no test on magnets, whose masses depend strongly on the functional and the U."}, "notes": ["A carrier's mass is the harmonic mean over directions.", "The distance to the next band is the least at one k-point, among the states within 0.1 eV of the edge.", "A density-of-states mass is that of one band with both spins which would hold as many carriers.", "The moments are held in their order, which a real crystal may have lost at 300 K. Another order, even of nearly the same energy, can halve or double a heavy mass.", "Values are capped at 50 mₑ. A heavier mass is only rough, and the interpolation's noise can make it far too light.", "These masses can depend strongly on the U, and with the same U two codes differed by a quarter in one of our tests. Real carriers in such a crystal may hop as small polarons, which are left out.", "The remaining notes are on the crystal's structure and ground state.", "In our tests on five chlorides and bromides, the gap in r²SCAN with a U was up to 1.5 eV too narrow.", "r²SCAN+U+rVV10 can choose the wrong magnetic order, or give one to a crystal that really has none."], "caution": "The crystal's structure or ground state is in some doubt; see the notes after the results.", "values": {"electron_mass_mₑ": 0.36, "electron_masses_by_direction_mₑ": {"in the ab plane": 0.35, "along c": 0.37}, "electron_density_of_states_mass_mₑ": 0.22, "effective_density_of_conduction_states_at_300_K_per_cm3": 2.6e+18, "conduction_bottom_at": "Γ", "distance_to_the_next_conduction_band_of_its_spin_eV": 1.15, "distance_to_the_conduction_bottom_of_the_other_spin_eV": 0.27, "hole_mass_mₑ": 2.8, "hole_masses_by_direction_mₑ": {"in the ab plane": 1.9, "along c": "over 50"}, "hole_density_of_states_mass_mₑ": 2.3, "effective_density_of_valence_states_at_300_K_per_cm3": 9e+19, "valence_top_at": "Γ", "distance_to_the_next_valence_band_of_its_spin_eV": 0.03, "distance_to_the_valence_top_of_the_other_spin_eV": 0.62}, "structure": {"cell": {"a": 7.922, "c": 23.536}, "sites": [["Rb", "6c", 0, 0, 0.3379], ["Mn", "9d", 0.5, 0, 0.5], ["Br", "6c", 0, 0, 0.1005], ["Br", "18h", 0.1604, 0.8396, 0.2291]], "relaxed_in": "r²SCAN+U+rVV10 (U = 1.7 eV on Mn)", "starting_structure": "a calculated one, made by putting other elements into a structure from the Materials Project or the Crystallography Open Database and relaxing it with the learned potential PET-OMat"}, "ground_state": {"method": "r²SCAN+U+rVV10", "program": "dft", "energy_above_hull_meV_per_atom": 46, "magnetic_order": "ferromagnetic", "kind_of_order_is_decided_in_this_method": false}, "notes_on_the_results": {"notes": ["Holes, whose edge lies at Γ: 1.87 mₑ in the ab plane and 89 along c, with a harmonic mean of 2.77. Their density-of-states mass, that of one band with both spins which would hold as many carriers as all their valleys do, is 2.34 mₑ. At the edge's own wavevector, the next band of its spin lies 0.08 eV lower. Among the states within 0.1 eV of the edge, that vertical distance falls to about 0.03 eV. The other spin's edge lies about 0.62 eV lower.", "The remaining notes are on the crystal's structure and ground state.", "The magnetic order is undecided, since the lowest states are too close to rank with confidence.", "The gap depends on the order: in r²SCAN+U+rVV10 and on the same k-points, another state, with opposed spins and no net moment, has a gap that is 0.17 eV wider."]}, "run_times": {"this_property": ["r²SCAN+U+rVV10 single point with band energies, 5 runs (13 atoms, 100 k-points, spin-polarised): from 6 s (bands at 24 k-points) to 40 s (bands at 128 k-points) on 16 vCPUs, summing to 2.0 min.", "BoltzTraP2, band interpolation and Boltzmann transport (13 atoms, 10 bands, 298 irreducible k-points): 6 s on 4 vCPUs (Intel Xeon).", "Together these used 32 vCPU-minutes."]}}